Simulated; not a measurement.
{"formula": "K3GdF6", "space_group": "P2_1/c", "property": "relaxed structure and ground state", "method": {"name": "PBE", "program": "dft", "in_general": "The crystal is relaxed with density functional theory in a plane-wave PAW code, using PBE, a GGA functional, with spin. DFT starts from a learned potential's guess (PET-MAD or PET-OMat) where that lies near the starting structure, and from the starting structure too where the guess goes far. A few collinear magnetic orders are tried wherever a moment survives, and the relaxation keeps the starting symmetry unless such an order lowers it. All this is at 0 K, for perfectly ordered crystals, without zero-point energy, spin–orbit coupling, a Hubbard U or long-range dispersion forces."}, "notes": ["This is the lowest state found from eight collinear starts."], "caution": "Some of these results are doubtful; see the notes after them.", "structure": {"cell": {"a": 6.445, "b": 6.686, "c": 11.172, "beta": 124.24}, "sites": [["K", "2a", 0, 0, 0], ["K", "4e", 0.2241, 0.0511, 0.742], ["Gd", "2d", 0.5, 0, 0.5], ["F", "4e", 0.1679, 0.1793, 0.4488], ["F", "4e", 0.2496, 0.7303, 0.4216], ["F", "4e", 0.3972, 0.0661, 0.2763]], "relaxed_in": "PBE", "starting_structure": "a calculated one from the Materials Project", "before_relaxation": {"space_group": "P2_1/c", "cell": {"a": 6.321, "b": 6.611, "c": 10.834, "beta": 124}, "sites": [["K", "2a", 0, 0, 0], ["K", "4e", 0.2217, 0.0571, 0.7424], ["Gd", "2d", 0.5, 0, 0.5], ["F", "4e", 0.1635, 0.1791, 0.448], ["F", "4e", 0.2471, 0.7288, 0.4207], ["F", "4e", 0.3966, 0.0674, 0.2717]]}}, "values": {"volume_Å3_per_atom": 19.9, "density_g_per_cm3": 3.24, "formation_energy_eV_per_atom": -3.295, "band_gap_eV": 4.55, "least_direct_gap_eV": 5.36, "magnetic_order": "ferromagnetic", "net_spin_moment_μB_per_formula_unit": 7.0, "largest_atomic_spin_moment_μB": 6.78}, "notes_on_the_results": {"notes": ["Relaxed K₃GdF₆: space group P2_1/c, 20 atoms in the primitive cell, 19.90 Å³ per atom, 3.24 g/cm³", "Neighbours: K1 has 6 F (2 at 2.61, 2 at 2.70 and 2 at 2.72 Å) [KF₆ octahedron, angles 83 to 97°]. K2 has 7 F at 2.68 to 3.20 Å [1 more F at 3.57 Å]. Gd has 6 F (2 at 2.23 and 4 at 2.24 Å) [GdF₆ octahedron]. F1 has 1 Gd at 2.23 Å and 4 K (2 at 2.61 to 2.69 and 2 at 3.11 to 3.20 Å). F2 has 1 Gd at 2.24 Å and 3 K (1 at 2.69, 1 at 2.70 and 1 at 2.92 Å). F3 has 1 Gd at 2.24 Å and 3 K (1 at 2.68, 1 at 2.72 and 1 at 2.73 Å). The shortest K–K distance is 3.74 Å and K–Gd 3.84 Å.", "Formation energy: −3.295 eV per atom, from bcc K (space group Im-3m), hcp Gd (space group P6_3/mmc, antiferromagnetic in PBE, unlike the real metal) and F₂ molecules.", "Magnetism: undecided, since the lowest states are too close to rank with confidence. One has opposed spins and no net moment, and the results here are for another, which is ferromagnetic, with a net moment of 7.00 μB per formula unit (μ₀M = 0.410 T). The moments within atomic spheres, whose radii are about 0.4 of each atom's shortest bond and so grow with it, are Gd 6.78 μB.", "Band gap (PBE): 4.55 eV, from the top of the valence bands at Γ in the majority spin to the bottom of the conduction bands at the zone-boundary point k = (0.5, 0, 0) in the other. The least direct gap within one spin is 5.36 eV, at the zone-boundary point k = (0.5, 0, 0). Here k is in the reciprocal axes of the conventional cell."]}, "run_times": {"this_calculation": ["PBE single point, 11 runs (spin-polarised): from 21 s (20 atoms, 18 k-points, light settings) to 66 s (40 atoms, 12 k-points, light settings) on 4 vCPUs, summing to 6.8 min.", "PBE single point, 3 runs (spin-polarised): from 9 s to 13 s (both of those: 20 atoms, 96 k-points) on 16 vCPUs (AMD EPYC), summing to 32 s.", "PBE relaxation (20 atoms, 24 k-points, spin-polarised, 5 steps): 16 s on 16 vCPUs (AMD EPYC).", "PBE single point with band energies, 2 runs (20 atoms, 96 k-points, spin-polarised): 17 s (bands at 80 k-points) and 26 s (bands at 48 k-points) on 16 vCPUs.", "Together these used 51 vCPU-minutes."]}}